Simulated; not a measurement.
{"property": "adsorption energy", "adsorbate": "WCl6", "adsorbate_name": "tungsten hexachloride", "adsorbate_formula": "Cl6W", "surface": "bare W(110)", "series": ["Adsorption of compounds of W on bare W(110), changing the ligands", "Adsorption of WCl6 on the close-packed faces of bare metals, changing the metal", "Adsorption of WCl6 on the metals, nitrides and oxides that meet in selective deposition, changing the surface"], "definition": "The energy of the slab with one adsorbate, less those of the relaxed clean slab and the free adsorbate, so that a negative one means binding. It has no zero-point, thermal or spin–orbit term.", "method": "Plane-wave PAW DFT, with a dipole correction and Gaussian smearing of 0.2 eV, extrapolated to none. r²SCAN+rVV10 relaxed the slabs at a cutoff of 570 eV with a Γ-centred 3×3 mesh. rev-vdW-DF2 and vdW-DF2 each relaxed the lowest structure and its references again, with no search of its own (so a looser form may be lower in it) and with the slab scaled to its own lattice, at 510 eV (570 for vdW-DF2). The free adsorbate is in a box, at Γ with 0.01 eV of smearing. The DFT code's cutoffs are the middle of a smooth edge, and its single points have its search for lower electronic states. Its runs with the adsorbate are spin-polarised, with a free moment.", "slab": "The slab was cut from the bulk crystal, with 4 atomic layers. The lowest 2 are held at the bulk's places. Its cell has 64 W, and one adsorbate on one side, which is 0.88 per nm².", "search": "The learned potential PET-MAD with D3 and another learned potential proposed poses from 240 starts and 48 further moves. DFT took a few steps in 13 trials, and went on to relax 8. The search was for the whole molecule, and didn't look for its reactions, whose products may lie much lower. Starts were put in contact, so a barrier may lie between the gas and a structure here.", "known_errors": "Against 16 measured energies of NH₃ and small organic molecules on Cu, Ag, Au and Pt, r²SCAN+rVV10 failed our check. It missed them by 0.22 eV on average (31% of their mean), always binding too strongly, and changes between like cases by 0.22 eV (42%). The other methods' errors in the energies were 11% in rev-vdW-DF2, 34% in vdW-DF2 and 55% in RPBE (4 cases). None of those adsorbates had Cl or W. Against the RPA on its own structures, on Cu, Ru, Mo and TiN, r²SCAN+rVV10 bound molecules more strongly by 0.42 eV on average (44%, in 38 cases), and atoms and radicals by 0.45 eV (12%, in 17). rev-vdW-DF2 did so by 21% and 13%. In 70 random cases, two searches that were at least as thorough as this one differed by over 0.05 eV in five (by up to 1.2 eV, or about 50%), and in a sixth only one of them found a minimum with the molecule whole. So a lower structure is missed in a few per cent or more. In 25 cases, 1.3 to 2 times the area moved the energy by 0.02 eV on average (1%), and 0.19 at most. On ten metallic faces two more held layers moved CO's and O's energies by 0.06 eV on average (2%), and by 0.13 at most.", "adsorption_energy_eV": {"r²SCAN+rVV10": -3.82, "rev-vdW-DF2": -3.15, "vdW-DF2": -2.68}, "lower_product_from_another_start": {"about": "So in r²SCAN+rVV10 the whole adsorbate is at best metastable. The barrier to this wasn't calculated and may be high, and other products may lie lower.", "spin": "Unlike the main structure, this one was calculated without spin, and wasn't tested for a magnetic state.", "binding": "It is split into Cl4W (bonded to the surface's W) and 2 × Cl (bonded to the surface's W). Within the adsorbate 2 W–Cl bonds opened.", "energy_from_the_same_zero_eV": {"r²SCAN+rVV10": -8.74, "rev-vdW-DF2": -7.97, "vdW-DF2": -5.95}}, "log10_of_the_desorption_rate_per_s": {"about": "Only an estimate, which takes the binding energy for the barrier. Its prefactor of 1e16 per second is assumed, and could be off by two or three powers of ten. Each 0.1 eV of error in the energy is about another, and r²SCAN+rVV10 mostly binds too strongly, so the true rate is probably higher, and may lie outside the range. A reaction may come first.", "150 °C": {"r²SCAN+rVV10": -29, "range_over_the_functionals": [-29, -16]}, "300 °C": {"r²SCAN+rVV10": -18, "range_over_the_functionals": [-18, -8]}}, "in_r²SCAN+rVV10": {"geometry": {"about": "A bond here is a distance within 0.4 Å of the sum of two covalent radii, or 0.3 Å with H.", "binding": "1 of its Cl is bonded to 1 W of the surface; 2 of its Cl are each bonded to 3 W of the surface.", "bonds_to_the_surface": {"adsorbate Cl (which had bonds to 1 W) to surface W": {"ang": [2.49, 2.54, 2.54, 2.62, 2.62, 2.8, 2.8], "bond_index_ICOBI": [0.39, 0.29, 0.29, 0.27, 0.27, 0.14, 0.14]}}, "height_of_its_lowest_Cl_over_the_outermost_W_ang": 2.05, "its_most_changed_bonds_free_and_adsorbed_ang": {"W–Cl": [[2.291, 2.641], [2.291, 2.637], [2.291, 2.433], [2.291, 2.261]]}, "largest_move_in_the_slab_but_for_H_ang": {"W": 0.08}, "shortest_distance_to_its_periodic_images_ang": 8.03}, "parts_of_the_energy_eV": {"straining_the_slab": 0.14, "straining_the_adsorbate": 1.54, "joining_the_two_in_those_shapes": -5.5}, "rVV10's_term_within_the_whole_eV": -0.74, "bader_charges_e": {"net_on_the_adsorbate's_atoms": -1.43, "at_its_closest_bonds_before_and_after": {"adsorbate Cl (which had bonds to 1 W)": [-0.42, -0.6], "surface W": [-0.06, 0.19]}}, "dipole_of_the_free_adsorbate_debye": 0.0, "work_function_clean_and_covered_eV": [4.99, 5.43], "d_band_centre_of_the_clean_site_from_the_fermi_level_eV": {"W": 0.0}, "moments_muB": {"free_adsorbate": 0.0, "clean_slab": 0.0, "slab_with_the_adsorbate": 1.8, "of_which_on_the_adsorbate_by_hirshfeld": 1.91}, "other_relaxed_structures": [{"binding": "3 of its Cl are each bonded to 1 W of the surface.", "closest_bonds": ["adsorbate Cl (which had bonds to 1 W) to surface W, 2.46 Å", "adsorbate Cl (which had bonds to 1 W) to surface W, 2.46 Å"], "spin": "Unlike the main structure, this one was calculated without spin, and wasn't tested for a magnetic state."}, {"binding": "It is split into Cl3W (bonded to the surface's W) and 3 × Cl (bonded to the surface's W). Within the adsorbate 3 W–Cl bonds opened.", "moment_muB": 0.0, "energy_from_the_same_zero_eV": -8.74}], "structure": {"about": "In Å, from the slab's nearest atom, with z along the outward normal.", "cell_ang": [[10.951, 0.0, 0.0], [-3.65, 10.325, 0.0], [0.0, 0.0, 28.0]], "adsorbate": ["W 1.27 1.80 3.86", "Cl 0.11 0.15 2.49", "Cl 2.55 3.62 4.29", "Cl 2.26 0.23 5.15", "Cl -0.54 2.20 5.15", "Cl 3.08 1.44 1.97", "Cl 0.33 3.38 1.97"], "nearest_atoms_of_the_slab": ["W 0.00 0.00 0.00", "W -0.94 2.62 -0.09", "W 2.78 -0.02 -0.09", "W 1.84 2.61 -0.02", "W 0.92 5.20 -0.08", "W 4.60 2.60 -0.08", "W 5.52 -0.01 -0.09", "W -1.85 5.21 -0.09", "W -2.74 0.01 -0.09", "W 0.92 -2.58 -0.09"]}}, "as_the_other_functionals_relaxed_it": {"rev-vdW-DF2": {"lattice_longer_by_percent": 0.3, "binding": "1 of its Cl is bonded to 1 W of the surface; 2 of its Cl are each bonded to 2 W of the surface.", "bond_from_its_Cl_to_W_ang": 2.48}, "vdW-DF2": {"lattice_longer_by_percent": 2.7, "binding": "2 of its Cl are each bonded to 1 W of the surface; 1 of its Cl is bonded to 2 W of the surface.", "bond_from_its_Cl_to_W_ang": 2.55}}, "orbital_levels_from_the_vacuum_eV": {"about": "An empty level within 1.2 eV of the vacuum is left out.", "r²SCAN+rVV10": {"free_adsorbate": {"highest_filled": -8.13, "lowest_empty": -5.73}}}, "runs_below": "They are those on the slab with its adsorbate, and any that ran out of memory. The references' had like inputs, and are left out with their warnings. The first steps were stopped after six on purpose, which the DFT code can call a failure.", "run_times": ["relaxations with a learned potential, and not DFT (71 atoms): 37 s on one shared H100.", "search for poses with the learned potential PET-MAD-S 1.6.0 and D3 (71 atoms): 394 s on 16 vCPUs (AMD EPYC).", "r²SCAN+rVV10 first steps from several poses in the DFT code, 4 runs (71 atoms): 1,319 to 1,948 s each on 8 vCPUs (AMD EPYC, Intel Xeon).", "r²SCAN+rVV10 relaxation, 5 runs (71 atoms): 222 to 1,284 s each on 8 vCPUs (AMD EPYC).", "r²SCAN+rVV10 single point, 4 runs (71 atoms): 637 to 3,455 s each on 16 vCPUs (AMD EPYC, Intel Xeon).", "r²SCAN+rVV10 relaxation, 3 runs (71 atoms): 826 to 4,071 s each on 16 vCPUs (Intel Xeon).", "run in the DFT code that needed more memory, 2 runs: 463 to 1,877 s each on 16 vCPUs (AMD EPYC, Intel Xeon).", "r²SCAN+rVV10 single point, 2 runs (71 atoms): 495 to 535 s each on 32 vCPUs (AMD EPYC).", "r²SCAN+rVV10 single point, 3 runs (71 atoms): 286 to 654 s each on 8 vCPUs (AMD EPYC, Intel Xeon).", "run in the DFT code that needed more memory: 329 s on 8 vCPUs (AMD EPYC).", "rev-vdW-DF2 relaxation (71 atoms): 713 s on 16 vCPUs (Intel Xeon).", "rev-vdW-DF2 single point (71 atoms): 417 s on 16 vCPUs (Intel Xeon).", "vdW-DF2 relaxation (71 atoms): 1,372 s on 16 vCPUs (Intel Xeon).", "vdW-DF2 single point, 2 runs (71 atoms): 59 to 619 s each on 16 vCPUs (AMD EPYC, Intel Xeon).", "rev-vdW-DF2 relaxation (71 atoms): 184 s on 8 vCPUs (AMD EPYC).", "rev-vdW-DF2 single point (71 atoms): 108 s on 8 vCPUs (AMD EPYC).", "vdW-DF2 relaxation (71 atoms): 293 s on 8 vCPUs (AMD EPYC)."]}